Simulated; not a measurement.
{"formula": "Li3SbO4", "space_group": "P2/c", "property": "band gap under pressure", "method": {"name": "r²SCAN, from cells of slightly less and more volume with the shape and atoms relaxed, at 0 K", "program": "dft", "known_error": "In our tests of r²SCAN on nine mostly stiff crystals without moments, the gap's dE/d ln V was on average 1.0 eV from the measured one and its dE/dP 7 meV per GPa, though a soft crystal's error per GPa can be many times that."}, "notes": ["The slopes leave out spin–orbit coupling, which can change them.", "The remaining notes are on the crystal's structure and ground state.", "The gap in r²SCAN is typically 20 to 30% too narrow, by our tests."], "structure": {"cell": {"a": 5.113, "b": 6.079, "c": 5.113, "beta": 108.54}, "sites": [["Li", "2e", 0, 0.0709, 0.25], ["Li", "2e", 0, 0.6469, 0.25], ["Li", "2f", 0.5, 0.8891, 0.25], ["Sb", "2f", 0.5, 0.3555, 0.25], ["O", "4g", 0.255, 0.1386, 0.0227], ["O", "4g", 0.2762, 0.3977, 0.5061]], "relaxed_in": "r²SCAN", "starting_structure": "a measured one from the Crystallography Open Database"}, "values": {"gap_slope_with_pressure_meV_per_GPa": 44.3, "gap_slope_with_log_volume_eV": -4.28, "least_direct_gap_slope_with_log_volume_eV": -4.79, "hydrostatic_bulk_modulus_GPa": 96.4}, "ground_state": {"method": "r²SCAN", "program": "dft", "energy_above_hull_meV_per_atom": 0, "band_gap_eV": 4.1, "band_gap_with_spin_orbit_eV": 4.1, "magnetic_order": "none"}, "notes_on_the_results": {"notes": ["With 2% less and more volume (steps of 0.02 in ln V), and the shape and atoms relaxed, the pressure changes by +2.01 and −1.85 GPa, which is a bulk modulus of 96.4 GPa. Each 1% of volume changes a by 0.40%, b by 0.35% and c by 0.26%, and the angles too.", "The r²SCAN gap changes by +85 meV when squeezed and by −86 meV when stretched, so dE/d ln V is −4.28 eV and dE/dP is 44.3 meV per GPa.", "The least direct gap changes by +96 meV when squeezed and by −96 meV when stretched, so its dE/d ln V is −4.79 eV and its dE/dP is 49.7 meV per GPa."]}, "run_times": {"this_property": ["r²SCAN relaxation in a fixed cell, 9 runs (16 atoms, 280 k-points): from 9 s (1 step) to 18 s (5 steps) on 16 vCPUs (AMD EPYC), summing to 2.1 min.", "r²SCAN single point with band energies (16 atoms, 60 k-points, bands at 47 k-points): 10 s on 4 vCPUs (AMD EPYC).", "r²SCAN single point with band energies, 2 runs (16 atoms, 60 k-points, bands at 81 k-points): 7 to 10 s each on 16 vCPUs (AMD EPYC).", "Together these used 39 vCPU-minutes."]}}